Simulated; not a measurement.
{"formula": "SiC", "space_group": "R3m", "property": "relaxed structure and formation energy", "method": {"name": "r²SCAN", "program": "our DFT code", "known_error": "On alloys and other crystals with few anions or none in our tests, it missed measured formation enthalpies by 0.05 eV per atom and volumes by 1.5% on average. Its competing phases and elements may have used one too. Put on one zero, their energies agreed within 0.13 meV per atom in nine of ten, but about one magnetic run in fifty ended in another state."}, "notes": ["A learned potential took the relaxation's first steps, and DFT finished it. No distortion of lower symmetry was looked for, except any that an order of spins or orbitals brings, so the crystal may be unstable against one.", "The hull is built from a list of measured and predicted phases of these elements, in the same method. Most of those were relaxed by a learned potential and then loosely by DFT, which in a few left the potential's cell as it was.", "A label such as Si1 counts that element's sites, in the structure's order.", "The formation energy is relative to diamond Si and graphite.", "The list of phases keeps few compounds that are far from stable, so others may well be bound, and the lowest mixture would then be lower.", "The gap in r²SCAN is typically 20 to 30% too narrow, by our tests."], "caution": "Some of these results are doubtful; see the notes after them.", "structure": {"cell": {"a": 3.078, "c": 37.775}, "sites": [["Si", "3a", 0, 0, 0], ["Si", "3a", 0, 0, 0.1334], ["Si", "3a", 0, 0, 0.2668], ["Si", "3a", 0, 0, 0.5334], ["Si", "3a", 0, 0, 0.7334], ["C", "3a", 0, 0, 0.05], ["C", "3a", 0, 0, 0.1833], ["C", "3a", 0, 0, 0.3167], ["C", "3a", 0, 0, 0.5835], ["C", "3a", 0, 0, 0.7835]], "relaxed_in": "r²SCAN", "before_relaxation": {"source": "a calculated one from the Materials Project", "space_group": "R3m", "cell": {"a": 3.076, "c": 37.752}, "sites": [["Si", "3a", 0, 0, 0], ["Si", "3a", 0, 0, 0.1334], ["Si", "3a", 0, 0, 0.2668], ["Si", "3a", 0, 0, 0.5334], ["Si", "3a", 0, 0, 0.7334], ["C", "3a", 0, 0, 0.05], ["C", "3a", 0, 0, 0.1833], ["C", "3a", 0, 0, 0.3168], ["C", "3a", 0, 0, 0.5835], ["C", "3a", 0, 0, 0.7835]]}}, "values": {"formation_energy_eV_per_atom": -0.299, "energy_above_hull_meV_per_atom": 0, "cohesive_energy_eV_per_atom": 6.44, "band_gap_eV": 2.32, "gap_is_direct": false, "least_direct_gap_eV": 3.68, "density_g_per_cm3": 3.22, "volume_Å3_per_atom": 10.33, "magnetic_order": "none", "dimensions_of_bonding": 3, "is_polar": true, "nearest_neighbours_Å": {"Si–C": 1.88}, "neighbours": {"Si1, Si2, Si3, Si4 and Si5": "4 C at 1.88 to 1.89 Å [SiC₄ tetrahedron]", "C1, C2, C3, C4 and C5": "4 Si at 1.88 to 1.89 Å"}, "shortest_distances_of_other_pairs_Å": {"Si–Si": 3.08}, "lowest_mixture_of_other_formulas": [{"formula": "C", "share_of_atoms": 0.5}, {"formula": "Si", "share_of_atoms": 0.5}], "energy_above_that_mixture_meV_per_atom": -299}, "measured": ["Measured: band gap 3.0 eV (15R, indirect).", "Measured on SiC (phase not stated): cohesive energy 1230 kJ/mol (enthalpy of atomization).", "Measured on SiC (phase not stated): cohesive energy 1230 kJ/mol, or 6.374 eV per atom.", "Measured on SiC (phase not stated): cohesive energy 283 kcal/mol (heat of vaporization).", "Measured: density 3.21 g/cm³ (15R).", "Measured: formation enthalpy -65.6 kJ/mol (15R, 298 K).", "Measured on SiC (cubic, F-43m): smallest direct gap 6.0 eV (300 K).", "Measured on SiC (3C, F-43m): smallest direct gap 6.0 eV (298 K).", "Measured on SiC (P3m1): volume 10.35 Å³/atom (diffraction).", "Measured on SiC (P3m1): volume 10.34 Å³/atom (diffraction)."], "notes_on_the_results": {"notes": ["Through its 4 C, each Si shares corners with 12 Si (Si–C–Si 109 to 110°).", "Another structure of this formula, a measured one (COD 9010158) in space group P6_3mc, is level with the crystal, and has nearly the same volume.", "Another structure of this formula is level with the crystal within the error of its estimate. The estimate rests on a stored DFT result in VASP's r²SCAN, shifted by a fit to the scale of our DFT code's r²SCAN. Only the shift depends on a structure that a learned potential relaxed.", "No moments survive from a start with parallel spins.", "The band gap is indirect, from Γ to the zone-boundary point k = (0, 0.5, 1). The least direct gap lies at a point near k = (0, 0.49, 0.44). Here k is in the reciprocal axes of the conventional cell."]}, "run_times": {"relaxation_and_ground_state": ["The learned potential PET-MAD, first guess at the structure, which DFT may not use (10 atoms): 12 s on 4 vCPUs (AMD EPYC).", "Our DFT code, r²SCAN single point, 2 runs (10 atoms): 11 s (121 k-points, spin-polarised) and 12 s (361 k-points) on 4 vCPUs (Intel Xeon).", "Our DFT code, r²SCAN relaxation (10 atoms, 121 k-points, 4 steps): 13 s on 4 vCPUs (Intel Xeon).", "Our DFT code, r²SCAN single point with band energies, 2 runs (10 atoms, 121 k-points): 13 s (bands at 89 k-points) and 14 s (bands at 30 k-points) on 4 vCPUs (Intel Xeon).", "Together these used 5.0 vCPU-minutes."]}}